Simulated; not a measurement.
{"material": "amorphous Ti₈₈Al₁₂ oxide", "nominal_atomic_percent": {"Al": 4.08, "O": 65.99, "Ti": 29.93}, "how_its_cells_were_made": "The learned potential PET-MAD-S 1.6 cooled 6 melts of about 100 atoms (starting temperature 2800 to 3300 K) at 61 to 72 K/ps, with its pressure corrected to DFT's, to 45% of their starting temperature, and then to 300 K in a few ps. VASP, in r²SCAN+rVV10 without spin, then relaxed each glass's atoms and volume at 0 K. Springs kept the hot anions from pairing. So fast a quench leaves more disorder than a real glass has, and the composition may really crystallise or unmix.", "cell": "Number 5 of 6. One cell's values scatter about the glass's.", "atoms_in_the_cell": {"Al": 4, "O": 66, "Ti": 30}, "structure": {"method": "A learned potential's quench, last relaxed in r²SCAN+rVV10 by our DFT code.", "cubic_cell_side_angstrom": 10.404, "positions_angstrom": {"Al": [[8.54, 7.58, 2.02], [2.74, 5.63, 1.2], [7.12, 9.77, 0.25], [1.89, 8.53, 1.12]], "O": [[9.3, 2.39, 2.88], [3.77, 3.94, 8.09], [5.93, 0.58, 9.86], [3.28, 1.6, 9.24], [8.32, 2.21, 9.82], [5.75, 8.24, 8.22], [6.2, 2.36, 2.32], [9.88, 1.93, 5.33], [4.36, 3.94, 3.53], [3.55, 4.32, 0.38], [2.45, 5.71, 2.98], [9.06, 1.44, 7.7], [0.38, 9.42, 7.92], [9.29, 3.89, 1.08], [1.55, 8.21, 2.84], [3.99, 2.35, 5.64], [0.66, 9.19, 0.09], [6.46, 3.82, 0.05], [0.06, 4.68, 3.87], [6.2, 2.7, 8.07], [8.54, 8.75, 0.7], [0.7, 0.25, 2.53], [7.15, 4.45, 2.42], [5.97, 9.82, 4.58], [8.66, 9.49, 6.16], [8.33, 10.35, 3.7], [0.52, 10.04, 5.03], [4.98, 6.3, 2.04], [8.01, 9.8, 9.01], [8.57, 7.49, 8.05], [10.15, 6.79, 1.79], [1.52, 1.03, 7.15], [3.93, 0.5, 7.08], [5.44, 5.97, 9.79], [9.82, 3.87, 7.06], [4.06, 7.9, 3.77], [7.94, 6.29, 0.85], [1.07, 3.03, 9.08], [7.67, 3.92, 5.1], [6.94, 8.12, 2.82], [3.01, 0.12, 3.98], [1.98, 3.56, 6.35], [10.35, 6.87, 9.53], [7.65, 0.75, 1.38], [3.44, 9.33, 9.22], [2.98, 9.88, 1.31], [5.92, 5.58, 4.49], [8.97, 5.85, 5.99], [1.12, 7.3, 5.06], [6.94, 7.65, 5.85], [1.23, 2.24, 1.19], [3.36, 5.41, 5.42], [3.66, 1.8, 1.22], [5.63, 8.54, 0.45], [1.12, 4.81, 0.94], [9.11, 4.76, 9.14], [5.28, 10.27, 2.13], [6.24, 1.87, 4.62], [2.73, 8.78, 6.28], [6.56, 0.24, 7.03], [3.55, 6.65, 8.1], [9.11, 7.65, 3.79], [6.38, 5.23, 7.42], [1.81, 2.63, 3.55], [2.9, 7.22, 0.49], [1.06, 5.92, 7.43]], "Ti": [[7.33, 8.7, 7.51], [9.83, 5.6, 0.39], [2.02, 9.01, 4.54], [9.74, 2.99, 8.69], [0.68, 6.61, 3.56], [4.48, 7.6, 9.34], [7.73, 2.71, 1.16], [9.93, 0.82, 3.75], [2.93, 3.52, 4.71], [4.15, 0.39, 0.06], [9.48, 3.77, 5.26], [2.45, 9.78, 7.68], [10.13, 0.25, 6.7], [5.52, 4.31, 8.75], [2.98, 2.2, 7.31], [7.88, 8.7, 4.63], [7.13, 5.73, 5.88], [7.2, 1.28, 8.49], [9.73, 8.67, 9.52], [2.49, 2.92, 0.01], [5.23, 8.41, 2.32], [9.71, 5.9, 7.75], [0.33, 3.46, 2.26], [5.32, 0.67, 5.74], [2.4, 0.97, 2.46], [6.35, 5.46, 1.0], [2.73, 5.34, 7.15], [6.19, 3.65, 3.78], [6.62, 0.69, 3.05], [4.19, 6.08, 3.82]]}}, "density": {"method": "The volume that VASP's r²SCAN+rVV10 gave after the learned potential's quench.", "known_error": "It was 4% from the measured density (root mean square) in 45 oxide glasses and dense films.", "g_per_cm3": 3.83}, "thermal_conductivity": {"method": "Calculated by the harmonic theory of Allen and Feldman, in r²SCAN+rVV10 without spin, by our plane-wave PAW DFT code. That relaxed the cell's atoms again at its volume, to 0.003 eV/Å, and found its force constants by perturbation theory, at 500 eV and Γ. They were interpolated to 4×4×4 wavevectors, with the long-ranged forces of the Born charges. A mode's diffusivity sums its couplings to the others by the heat flux, and we gave that sum's delta function a Gaussian's standard deviation of 1.3 meV, which is four spacings of the lower half of the modes. The modes have Bose–Einstein statistics, and the structure is frozen at every temperature. Anharmonicity, the long free paths of sound waves, any electrons' heat and a film's interfaces are left out.", "known_error": "It usually reads low, and it failed its check on films. For about 55 bulk oxide glasses at room temperature, it gave a median 0.8 of the measured value, and 0.65 to 1.1 for eight in ten. About a quarter of those were measured as diffusivities, which we multiplied by our own heat capacities. For 19 oxide and nitride films the median was 0.8 too, but that range was 0.5 to 1.6, and it predicted the changes between one laboratory's films no better than assuming none. In–Zn and In–Ga–Zn oxides read 0.45 to 0.75, and no oxide of Hf or Zr could be checked. Other temperatures are nearly unchecked, and the cold values can be much lower still, as Si₃N₄'s was at 100 K.", "at_300_k_w_per_m_k": 1.23, "along_x_y_and_z_at_300_k_w_per_m_k": [1.15, 1.24, 1.31], "by_temperature_w_per_m_k": {"100 K": 0.534, "150 K": 0.802, "200 K": 0.997, "250 K": 1.13, "300 K": 1.23, "400 K": 1.36, "500 K": 1.43, "600 K": 1.47}}, "dielectric_response": {"method": "Perturbation theory in r²SCAN+rVV10 by our DFT code, on a shifted 2×2×2 mesh, with the ions' part from the harmonic modes at Γ. One soft mode can dominate that part in a cell.", "known_error": "These weren't themselves checked against measurements. In 356 oxide cells both constants were a median 2% above those of a method in VASP, whose static constant erred by about 25% against measured oxides. That one was 1.6 to 1.8 times too high for five of nine films with much La or Zr, and only 0.4 to 0.6 of the four highest measured constants, those of Nb₂O₅, SrTa₂O₆, LaLuO₃ and a bismuth borate.", "electronic_dielectric_constant": 5.35, "static_dielectric_constant": 27.6, "mean_born_charges_e": {"Al": 3.21, "O": -2.59, "Ti": 5.27}}, "run_times": ["r²SCAN+rVV10 relaxation, perturbation theory with a field and Allen–Feldman sums in our DFT code (100 atoms): 564 s on 16 vCPUs (AMD EPYC)."]}